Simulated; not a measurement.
{"formula": "C12H15IO6", "space_group": "P2_1", "property": "relaxed structure and formation energy", "method": {"name": "r²SCAN+rVV10", "program": "dft", "known_error": "On molecular and organic crystals with hydrogen in our tests, none with a Hubbard U, it put 14 formation energies 0.1 eV per atom below their measured enthalpies, and made volumes 5% too small, on average. Its competing phases and elements may have used any of our builds. Put on one zero, their energies agreed within 0.13 meV per atom in nine of ten, but about one magnetic run in fifty ended in another state."}, "notes": ["The values with spin–orbit coupling rest on a further run, with no atom moved. All the others leave it out.", "The hull is built from a list of measured and predicted phases of these elements, in the same method. Most of those were relaxed by a learned potential and then loosely by DFT, which in a few left the potential's cell as it was.", "The formation energy leaves out zero-point energy, which matters with so much hydrogen.", "The cohesive energy is relative to free atoms, and not to free molecules.", "An organic compound can lie far above the hull and still keep, since its bonds change only over high barriers.", "The groups are judged by their atoms' distances, and leave out bonds to metals.", "A label such as C1 counts that element's sites, in the structure's order.", "The formation energy is relative to graphite, H₂ molecules, O₂ molecules and solid I₂.", "Our list of phases has no other structure of this formula, so none was compared.", "In a crystal of molecules, the gap in r²SCAN+rVV10 was typically 35 to 45% narrower than by G₀W₀ in our tests."], "structure": {"cell": {"a": 9.933, "b": 4.555, "c": 14.04, "beta": 106.77}, "sites": [["C", "2a", 0.0485, 0, 0.2844], ["C", "2a", 0.0565, 0.9971, 0.3948], ["C", "2a", 0.08, 0.519, 0.9253], ["C", "2a", 0.1282, 0.3413, 0.8614], ["C", "2a", 0.1566, 0.5387, 0.0251], ["C", "2a", 0.1869, 0.1592, 0.4534], ["C", "2a", 0.2531, 0.1835, 0.8988], ["C", "2a", 0.2799, 0.3803, 0.0618], ["C", "2a", 0.2965, 0.0446, 0.3202], ["C", "2a", 0.3179, 0.0378, 0.432], ["C", "2a", 0.3285, 0.2014, 0.9985], ["C", "2a", 0.4154, 0.8982, 0.2902], ["H", "2a", 0.0173, 0.1406, 0.1019], ["H", "2a", 0.0281, 0.224, 0.254], ["H", "2a", 0.0625, 0.7671, 0.4183], ["H", "2a", 0.1272, 0.4635, 0.5855], ["H", "2a", 0.1192, 0.6796, 0.0741], ["H", "2a", 0.1576, 0.9797, 0.5757], ["H", "2a", 0.1779, 0.3904, 0.4317], ["H", "2a", 0.2849, 0.2754, 0.2959], ["H", "2a", 0.3402, 0.3986, 0.1393], ["H", "2a", 0.3946, 0.9114, 0.2094], ["H", "2a", 0.3857, 0.7376, 0.5369], ["H", "2a", 0.4066, 0.1797, 0.4687], ["H", "2a", 0.3805, 0.3935, 0.6525], ["H", "2a", 0.4256, 0.0793, 0.0262], ["H", "2a", 0.4196, 0.6672, 0.3119], ["O", "2a", 0.0615, 0.3104, 0.7622], ["O", "2a", 0.0646, 0.6278, 0.5891], ["O", "2a", 0.1728, 0.8839, 0.2687], ["O", "2a", 0.2043, 0.1527, 0.5584], ["O", "2a", 0.3444, 0.7439, 0.4652], ["O", "2a", 0.4544, 0.539, 0.6605], ["I", "2a", 0.3311, 0.9316, 0.8018]], "relaxed_in": "r²SCAN+rVV10", "before_relaxation": {"source": "a measured one from the Crystallography Open Database", "space_group": "P2_1", "cell": {"a": 10.049, "b": 4.679, "c": 14.429, "beta": 107.28}, "sites": [["C", "2a", 0.0467, 0, 0.2869], ["C", "2a", 0.0555, 0.9919, 0.3955], ["C", "2a", 0.0773, 0.5203, 0.9179], ["C", "2a", 0.1278, 0.3476, 0.8575], ["C", "2a", 0.1541, 0.5405, 0.0164], ["C", "2a", 0.1853, 0.149, 0.4526], ["C", "2a", 0.2523, 0.1985, 0.8944], ["C", "2a", 0.2747, 0.3894, 0.0528], ["C", "2a", 0.2925, 0.0422, 0.3233], ["C", "2a", 0.3151, 0.0334, 0.4328], ["C", "2a", 0.3254, 0.2184, 0.9926], ["C", "2a", 0.4088, 0.9035, 0.2932], ["H", "2a", 0.0089, 0.1251, 0.1131], ["H", "2a", 0.0306, 0.1893, 0.2589], ["H", "2a", 0.0636, 0.7708, 0.4124], ["H", "2a", 0.1163, 0.461, 0.5867], ["H", "2a", 0.1172, 0.6638, 0.0554], ["H", "2a", 0.1622, 0.9517, 0.5705], ["H", "2a", 0.1696, 0.3465, 0.4287], ["H", "2a", 0.2776, 0.2307, 0.2966], ["H", "2a", 0.3437, 0.4259, 0.1212], ["H", "2a", 0.3791, 0.9279, 0.2264], ["H", "2a", 0.3931, 0.7145, 0.5219], ["H", "2a", 0.3949, 0.0856, 0.4678], ["H", "2a", 0.3999, 0.4982, 0.6667], ["H", "2a", 0.4173, 0.1051, 0.013], ["H", "2a", 0.4334, 0.6947, 0.321], ["O", "2a", 0.0625, 0.3139, 0.7591], ["O", "2a", 0.0655, 0.6177, 0.5904], ["O", "2a", 0.17, 0.8854, 0.2721], ["O", "2a", 0.2024, 0.1414, 0.5557], ["O", "2a", 0.3417, 0.7453, 0.4636], ["O", "2a", 0.4617, 0.542, 0.6601], ["I", "2a", 0.3319, 0.9548, 0.8021]]}}, "values": {"formation_energy_eV_per_atom": -0.364, "energy_above_hull_meV_per_atom": 236, "cohesive_energy_eV_per_atom": 4.66, "band_gap_eV": 3.81, "gap_is_direct": false, "least_direct_gap_eV": 4.02, "density_g_per_cm3": 2.09, "volume_Å3_per_atom": 8.95, "magnetic_order": "none", "formation_energy_with_spin_orbit_eV_per_atom": -0.364, "band_gap_with_spin_orbit_eV": 3.76, "least_direct_gap_with_spin_orbit_eV": 3.98, "covalent_groups_of_non_metals_per_formula_unit": {"C12H15IO6": 1}, "dimensions_of_bonding": 0, "is_polar": true, "nearest_neighbours_Å": {"H–O": 0.97, "C–H": 1.08, "C–O": 1.37, "C–C": 1.39, "C–I": 2.09}, "neighbours": {"C1": "1 H at 1.10 Å, 2 O at 1.40 and 1.42 Å and 1 C at 1.53 Å", "C2, C6, C9 and C10": "1 H at 1.09 to 1.10 Å, 1 O at 1.42 to 1.43 Å and 2 C at 1.51 to 1.53 Å", "C3, C5, C8 and C11": "1 H at 1.08 Å and 2 C at 1.39 Å (C–C–C 120 to 121°)", "C4": "1 O at 1.37 Å and 2 C at 1.39 and 1.40 Å", "C7": "2 C at 1.39 and 1.40 Å (121° apart) and 1 I at 2.09 Å", "C12": "2 H at 1.09 and 1.10 Å (109° apart), 1 O at 1.43 Å and 1 C at 1.52 Å (O–C–C 110°)", "H1, H2, H3, H5, H7, H8, H9, H10, H12, H14 and H15": "1 C at 1.08 to 1.10 Å", "H4": "1 O at 0.98 Å, facing 1 O at 1.70 Å (O–H···O 167°)", "H6 and H11": "1 O at 0.97 to 0.98 Å, facing 1 O at 1.89 to 1.90 Å (O–H···O 153 to 171°)", "H13": "1 O at 0.97 Å, facing 1 O at 2.16 Å (O–H···O 150°)", "O1 and O3": "2 C at 1.37 to 1.43 Å (113 to 120° apart)", "O2, O4, O5 and O6": "1 H at 0.97 to 0.98 Å and 1 C at 1.42 to 1.43 Å", "I": "1 C at 2.09 Å"}, "lowest_mixture_of_other_formulas": [{"formula": "(H3O)I·3H2O", "space_group": "P2_1", "share_of_atoms": 0.412, "formation_energy_eV_per_atom": -0.954, "structure_is_by_analogy": true}, {"formula": "C", "share_of_atoms": 0.338}, {"formula": "H2O", "space_group": "R-3", "share_of_atoms": 0.176, "formation_energy_eV_per_atom": -1.067, "structure_is_from": "the Materials Project"}, {"formula": "CH4", "space_group": "I-43m", "share_of_atoms": 0.073, "formation_energy_eV_per_atom": -0.258, "structure_is_from": "the Materials Project"}], "energy_above_that_mixture_meV_per_atom": 236}, "measured": ["The calculation began from the structure of COD 2010145 (Banerjee et al., Acta Crystallographica C, 1994, doi:10.1107/S0108270194001836)."], "notes_on_the_results": {"notes": ["DFT reaches this structure both by itself and after a learned potential has taken the relaxation's first steps. No distortion of lower symmetry was looked for, except any that an order of spins or orbitals brings, so the crystal may be unstable against one.", "Its volume ends 6% smaller than in the measured structure from which it began. The calculation leaves out thermal and zero-point expansion.", "The strongest bonds, judged by their lengths, form separate C₁₂H₁₅O₆I groups, and the shortest contact between those is H–O at 1.70 Å. Between atoms other than H it is O–O at 2.67 Å.", "No moments survive from a start with parallel spins.", "The band gap is indirect, from the zone-boundary point k = (0, 0.5, 0) to the zone-boundary point k = (0.5, 0, −0.5). The least direct gap lies at the zone-boundary point k = (0.5, 0, 0). Here k is in the reciprocal axes of the conventional cell."]}, "run_times": {"relaxation_and_ground_state": ["The learned potential PET-MAD, first guess at the structure, which DFT may not use (68 atoms): 30 s on 4 vCPUs (Intel Xeon).", "r²SCAN+rVV10 single point, 3 runs (68 atoms): from 5 s (15 k-points) to 30 s (18 k-points, spin-polarised) on 16 vCPUs, summing to 64 s.", "r²SCAN+rVV10 relaxation, 4 runs (68 atoms): from 18 s (18 k-points, 2 steps) to 44 s (18 k-points, 13 steps) on 16 vCPUs, summing to 2.2 min.", "r²SCAN+rVV10 single point with band energies, 2 runs (68 atoms, 18 k-points): 28 s (bands at 55 k-points) and 70 s (bands at 24 k-points) on 16 vCPUs.", "r²SCAN+rVV10+SOC single point with band energies (68 atoms, 15 k-points, bands at 12 k-points): 29 s on 16 vCPUs (AMD EPYC).", "Together these used 89 vCPU-minutes."]}}